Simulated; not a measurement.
{"formula": "Ba4PdP2", "space_group": "I-42d", "property": "infrared spectrum", "method": {"name": "r²SCAN+rVV10, from the harmonic vibrations at Γ and the Born charges, with the response to a field in r²SCAN", "program": "dft", "known_error": "In our tests of r²SCAN on 200 measured infrared and Raman lines of 41 crystals, half of the frequencies were within 1.6% and nine in ten within 7%, soft ones worst, but no intensity was compared with a measurement."}, "notes": ["By symmetry, the optical modes are 4A1 + 5B1, seen in Raman spectra alone; 5B2 + 10E, seen in both Raman and infrared spectra; and 5A2, seen in neither.", "Only a few kinds of bond are examined in naming a mode's motion, so it may also stretch others.", "The lines are at their harmonic, transverse frequencies. Stability away from Γ wasn't calculated. Intensities are areas, averaged over directions and for a mole of the formula as it's written. A relative one has the largest as 100, and is null where symmetry forbids the line. Brackets give the direction of the field that is absorbed. Only the main shares of the kinetic energy are given."], "caution": "The crystal's structure or ground state is in some doubt; see the notes after the results.", "structure": {"cell": {"a": 9.713, "c": 9.706}, "sites": [["Ba", "16e", 0.0712, 0.1804, 0.3112], ["Pd", "4a", 0, 0, 0], ["P", "8d", 0.3744, 0.25, 0.125]], "relaxed_in": "r²SCAN+rVV10", "starting_structure": "a calculated one from the Alexandria database"}, "values": {"infrared_active_lines": 15, "strongest_line_cm-1": 140, "its_intensity_km_per_mol": 1494, "total_intensity_km_per_mol": 3999, "highest_polar_longitudinal_frequency_cm-1": 252, "lines": [{"frequency_cm-1": 42, "symmetry": "E (⊥ c)", "relative_intensity": 1, "raman_active": true, "kinetic_energy": "Ba 84%, Pd 15%"}, {"frequency_cm-1": 45, "symmetry": "B2 (∥ c)", "relative_intensity": 0, "raman_active": true, "kinetic_energy": "Ba 97%"}, {"frequency_cm-1": 50, "symmetry": "A2", "relative_intensity": null, "raman_active": false, "kinetic_energy": "Ba 96%"}, {"frequency_cm-1": 50, "symmetry": "E (⊥ c)", "relative_intensity": 0, "raman_active": true, "kinetic_energy": "Ba 91%"}, {"frequency_cm-1": 52, "symmetry": "B1", "relative_intensity": null, "raman_active": true, "kinetic_energy": "Pd 98%"}, {"frequency_cm-1": 54, "symmetry": "B2 (∥ c)", "relative_intensity": 5, "raman_active": true, "kinetic_energy": "Pd 78%, Ba 21%"}, {"frequency_cm-1": 64, "symmetry": "A1", "relative_intensity": null, "raman_active": true, "kinetic_energy": "Ba 100%"}, {"frequency_cm-1": 69, "symmetry": "E (⊥ c)", "relative_intensity": 0, "raman_active": true, "kinetic_energy": "Pd 55%, Ba 43%"}, {"frequency_cm-1": 72, "symmetry": "E (⊥ c)", "relative_intensity": 8, "raman_active": true, "kinetic_energy": "Pd 70%, Ba 28%"}, {"frequency_cm-1": 73, "symmetry": "B2 (∥ c)", "relative_intensity": 1, "raman_active": true, "kinetic_energy": "Ba 93%"}, {"frequency_cm-1": 75, "symmetry": "E (⊥ c)", "relative_intensity": 5, "raman_active": true, "kinetic_energy": "Ba 67%, Pd 32%"}, {"frequency_cm-1": 81, "symmetry": "B1", "relative_intensity": null, "raman_active": true, "kinetic_energy": "Ba 98%"}, {"frequency_cm-1": 82, "symmetry": "E (⊥ c)", "relative_intensity": 2, "raman_active": true, "kinetic_energy": "Ba 92%"}, {"frequency_cm-1": 85, "symmetry": "A2", "relative_intensity": null, "raman_active": false, "kinetic_energy": "Ba 99%"}, {"frequency_cm-1": 90, "symmetry": "A1", "relative_intensity": null, "raman_active": true, "kinetic_energy": "Ba 95%"}, {"frequency_cm-1": 94, "symmetry": "B1", "relative_intensity": null, "raman_active": true, "kinetic_energy": "Ba 100%"}, {"frequency_cm-1": 104, "symmetry": "A2", "relative_intensity": null, "raman_active": false, "kinetic_energy": "Ba 98%"}, {"frequency_cm-1": 114, "symmetry": "E (⊥ c)", "relative_intensity": 1, "raman_active": true, "kinetic_energy": "Ba 99%"}, {"frequency_cm-1": 115, "symmetry": "B1", "relative_intensity": null, "raman_active": true, "kinetic_energy": "Ba 98%"}, {"frequency_cm-1": 115, "symmetry": "A1", "relative_intensity": null, "raman_active": true, "kinetic_energy": "Ba 96%"}, {"frequency_cm-1": 131, "symmetry": "A1", "relative_intensity": null, "raman_active": true, "kinetic_energy": "P 91%", "motion": "stretches Ba–P"}, {"frequency_cm-1": 140, "symmetry": "E (⊥ c)", "relative_intensity": 100, "raman_active": true, "kinetic_energy": "P 87%", "motion": "stretches Ba–P"}, {"frequency_cm-1": 150, "symmetry": "B1", "relative_intensity": null, "raman_active": true, "kinetic_energy": "P 98%", "motion": "stretches Ba–P"}, {"frequency_cm-1": 186, "symmetry": "E (⊥ c)", "relative_intensity": 32, "raman_active": true, "kinetic_energy": "P 95%", "motion": "stretches Ba–P"}, {"frequency_cm-1": 187, "symmetry": "B2 (∥ c)", "relative_intensity": 37, "raman_active": true, "kinetic_energy": "P 93%", "motion": "stretches Ba–P"}, {"frequency_cm-1": 189, "symmetry": "A2", "relative_intensity": null, "raman_active": false, "kinetic_energy": "P 95%", "motion": "stretches Ba–P"}, {"frequency_cm-1": 193, "symmetry": "B2 (∥ c)", "relative_intensity": 74, "raman_active": true, "kinetic_energy": "P 94%", "motion": "stretches Ba–P"}, {"frequency_cm-1": 218, "symmetry": "A2", "relative_intensity": null, "raman_active": false, "kinetic_energy": "P 98%", "motion": "stretches Ba–P"}, {"frequency_cm-1": 221, "symmetry": "E (⊥ c)", "relative_intensity": 1, "raman_active": true, "kinetic_energy": "P 97%", "motion": "stretches Ba–P"}]}, "ground_state": {"method": "r²SCAN+rVV10", "program": "dft", "energy_above_hull_meV_per_atom": 0, "magnetic_order": "none"}, "notes_on_the_results": {"notes": ["The Born charges, as means over directions and each element's atoms, are 2.51 for Ba, −1.66 for Pd and −4.19 for P.", "The remaining notes are on the crystal's structure and ground state.", "At its size, the gap in r²SCAN+rVV10 is typically 20 to 40% too narrow, by our tests, and can be under half the real one."]}, "run_times": {"this_property": ["r²SCAN+rVV10 finite-difference Γ-point phonons with their ground state (14 atoms, 5×5×5 k-mesh): 2.4 min on 16 vCPUs (AMD EPYC).", "r²SCAN DFPT permittivity and Born charges with their ground state (14 atoms, 5×5×5 k-mesh, further k-points of its own for the field's response): 73 s on 16 vCPUs (AMD EPYC).", "Together these used 58 vCPU-minutes."]}}